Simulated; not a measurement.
{"formula": "PbBi2O6", "space_group": "P4_2/mnm", "property": "optical response and colour of a metal", "method": {"name": "r²SCAN", "program": "dft", "known_error": "In our tests on 21 metals, its reflectance near 633 nm missed the measured one by 4 percentage points in the median, but by 19 to 28 in copper, TiN and AuAl₂, and in an earlier test by 38 in VN."}, "notes": ["The spectrum is that of independent particles, without local fields or spin–orbit coupling. The free electrons' damping isn't calculated, but taken as 0.1 eV. The transitions between bands are smeared by 0.1 eV, and their lifetimes, which would smooth peaks and dips, are left out.", "A reflectance is a flat surface's at normal incidence, and the colour is that of its mirror reflection in daylight. They and ε are means over polarisations. The film is free-standing and has that mean ε, and the sunlight is AM1.5G. The sphere is far smaller than the wavelength, and a value for a range is a mean over photon energy. The dip is the lowest clear local minimum from 390 to 750 nm, and its place is only rough.", "The lowest plasmon is taken as the first energy at which ε₁ rises through zero with an ε₂ under 2, or under 5 if that zero is sharp. The strongest peak of energy loss can lie far higher. Over 8 eV ε₁ often grazes zero, so the plasmon can be many eV wide, and another zero could have counted. Its energy hasn't been tested against measurement."], "caution": "The crystal's structure or ground state is in some doubt; see the notes after the results.", "values": {"unscreened_plasma_energy_of_free_electrons_eV": 1.88, "least_unscreened_plasma_energy_over_polarisations_eV": 1.65, "polarisation_of_plasmon_and_onset": "across c", "lowest_plasmon_eV": 17.35, "interband_onset_eV": null, "reflectance_percent": {"450 nm": 17, "550 nm": 15, "633 nm": 14, "650 nm": 15}, "permittivity_at_633_nm": {"ε1": 3.1, "ε2": 2.5}, "dip_in_reflectance": {"wavelength_nm": 610, "reflectance_percent": 13}, "interband_ε2": {"0.5 eV": 35, "0.75 eV": 5.3, "1 eV": 1.8, "1.25 eV": 2.3, "1.5 eV": 3.4, "2 eV": 2.3, "3 eV": 2.4, "5 eV": 3.4}, "colour_CIELAB": {"L*": 46, "a*": -2, "b*": -6, "C*": 6}, "sunlight_absorbed_by_an_opaque_piece_percent": 74, "daylight_through_a_10_nm_film_percent": 77, "width_of_hyperbolic_range_eV": 0.0, "absorption_of_a_small_sphere_in_water_um2_per_um3": {"400 to 700 nm": 9.9, "700 to 1350 nm": 14}, "mean_interband_ε2_from_800_to_2500_nm": 6.1}, "structure": {"cell": {"a": 5.063, "c": 10.479}, "sites": [["Pb", "2a", 0, 0, 0], ["Bi", "4e", 0, 0, 0.3331], ["O", "4f", 0.3065, 0.3065, 0], ["O", "8j", 0.3088, 0.3088, 0.3343]], "relaxed_in": "r²SCAN", "starting_structure": "a calculated one from the Open Quantum Materials Database"}, "ground_state": {"method": "r²SCAN", "program": "dft", "energy_above_hull_meV_per_atom": 61, "magnetic_order": "none"}, "notes_on_the_results": {"notes": ["The free electrons' plasma energy is 1.88 eV (2.0 across c and 1.6 along c). The plasmon is given for light polarised across c, where the crystal conducts best. That polarisation's ε₁ first rises through zero at 1.07 eV, but with an ε₂ of 2.1 that is too damped to count as a plasmon. With such a loss a zero counts only if its width is under a fifth of its energy, and this one's width is 0.22 eV, which depends on the assumed damping. The lowest zero that is sharp, or has little loss, is the plasmon at 17.35 eV. By axis, the lowest plasmons are: none under 8 eV (a zero at 1.07 eV is too damped) across c and 1.16 eV (a zero at 0.21 eV is too damped) along c.", "Up to 8 eV, the mean ε₂ of the transitions between bands has local peaks of 3.4 at 1.5 eV, 4.0 at 4.6 eV and 5.7 at 6.7 eV. For light polarised across c, the ε₂ of the transitions between bands is already over 1 at 0.3 eV, the lowest energy that is looked at, so no onset is given. A clear window, in which it stays under 1 just above the plasmon, is looked for only where the plasmon lies under 5 eV.", "Between 0.5 and 5 eV, a small sphere of it in water absorbs with its most prominent peak at 1.03 eV, where its cross-section for each volume is 34 μm² per μm³ and ε is −3.5 + 1.8i for the polarisation that absorbs most. The sphere's plasmon needs ε₁ near −3.5 and a small ε₂.", "From 6.95 eV to 7.61 eV, ε₁ is negative for one polarisation and positive for another, and that is the widest of several such stretches. But to count as hyperbolic it has to be larger in size than ε₂ in both, and no such range is 0.05 eV wide. Within that stretch it comes nearest at 7.24 eV, where ε is 3.2 + 4.2i across c and −2.1 + 6.8i along c.", "The remaining notes are on the crystal's structure and ground state.", "Learned potentials relaxed some other structures of this formula and put them higher, and DFT didn't calculate them, so one may still be lower.", "By the formula's charges, its Bi has a partly filled s shell, so in the real crystal those ions may split into two valences and open a gap. In our tests BaBiO₃, SrBiO₃ and BiO₂ were metals with one Bi site, but had gaps in lower forms with two."]}, "run_times": {"this_property": ["r²SCAN single point with independent-particle optics (18 atoms, 216 k-points, 164 bands, k·p interpolation between the k-points): 3.4 min on 4 vCPUs (Intel Xeon)."]}}